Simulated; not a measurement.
{"formula": "Co2AlSi2", "space_group": "P-3m1", "property": "electron–phonon coupling and superconductivity", "method": {"name": "Harmonic phonons and their coupling to the electrons by linear response in r²SCAN, without spin–orbit coupling, and then the isotropic Eliashberg equations, with an assumed μ* of 0.13, the conventional value (arXiv:cond-mat/9604124), which we take at the phonons' root mean square energy", "program": "dft", "known_error": "In our tests on 39 superconductors it gave 0.3 to 5.5 times the measured transition temperature, and typically 1.3 times, on 20 its λ was typically 1.5 times the value inferred from experiment, and a few metals that hardly superconduct, or don't, got transitions of up to 12 K."}, "notes": ["The mesh of phonons stands for a supercell 11 Å wide. The electrons' smearing of 0.4 eV, with which the phonons were calculated, can hide a weak charge-density wave. For the sums over the Fermi surface, the phonons and their coupling were interpolated onto a much denser mesh.", "A transition temperature of zero means that none was found down to 0.1 K.", "The remaining notes are on the crystal's structure and ground state.", "A real form can lie above another if it is made at high pressure or temperature. DFT can also misrank two forms, as r²SCAN puts rutile above anatase, and hcp Co above bcc.", "r²SCAN puts the magnetic metals Cr, Fe and Co too low in energy beside many of their compounds, so one that has been made can seem unstable, most of all where that element is among its competing phases."], "caution": "Some of these results are doubtful; see the notes after them.", "values": {"electron_phonon_coupling_lambda": 0.16, "lambda_by_the_element_that_moves": {"Co": 0.07, "Al": 0.03, "Si": 0.07}, "three_lowest_branches_share_of_lambda_percent": 23, "most_strongly_coupled_share_of_the_zone_that_gives_half_of_lambda_percent": 39, "superconducting_temperature_K": 0.0, "superconducting_temperature_at_other_mu_star_K": {"0.10": 0, "0.16": 0}, "superconducting_temperature_anisotropic_K": 0.0, "sommerfeld_coefficient_with_phonon_enhancement_mJ_per_K2_per_mol_of_formula_units": 3.9, "states_of_both_spins_at_fermi_level_per_eV_per_atom": 0.28, "plasma_energy_eV": 4.5, "root_mean_square_fermi_speed_1e6_m_per_s": 0.58, "coupling_weighted_logarithmic_mean_phonon_energy_meV": 30, "coupling_weighted_root_mean_square_phonon_energy_meV": 34, "lambda_times_mean_square_phonon_energy_meV2": 190, "phonon_energy_below_which_half_of_lambda_lies_meV": 32, "highest_phonon_energy_meV": 57}, "structure": {"cell": {"a": 3.894, "c": 4.583}, "sites": [["Co", "2d", "1/3", "2/3", 0.1618], ["Al", "1a", 0, 0, 0], ["Si", "2d", "1/3", "2/3", 0.6519]], "relaxed_in": "r²SCAN", "starting_structure": "a calculated one from the Materials Project"}, "ground_state": {"method": "r²SCAN", "program": "dft", "energy_above_hull_meV_per_atom": 31, "magnetic_order": "none"}, "notes_on_the_results": {"notes": ["With an eighth of the points on the mesh for the Fermi surface, λ comes out 1% lower. The full mesh's density of states is within 3% of the converged one. The phonons' own mesh wasn't refined. At q = (0.5, 0, 0) and q = (0.5, 0, 0.5) in the reciprocal axes of the cell that is given, where a distortion would double the primitive cell, the phonons are merely interpolated, so an instability there could be missed.", "The remaining notes are on the crystal's structure and ground state.", "The crystal lies 31 meV per atom above another structure of this formula, one from our own calculations in space group P3m1."]}, "run_times": {"this_property": ["r²SCAN single point, 2 runs (5 atoms): 5 s (144 k-points) and 12 s (1,859 k-points) on 4 vCPUs (AMD EPYC).", "r²SCAN relaxation (5 atoms, 800 k-points, 4 steps): 12 s on 4 vCPUs (AMD EPYC).", "r²SCAN DFPT electron–phonon coupling with its ground state, Boltzmann resistivity and Eliashberg equations (5 atoms, 486 k-points, 18-point q-mesh, 9,216-point fine k- and q-mesh): 15 min on 16 vCPUs (AMD EPYC).", "Together these used 4.0 vCPU-hours."]}}